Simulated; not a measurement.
{"formula": "Li4ScF7", "space_group": "F-43m", "property": "refractive index and optical absorption", "method": {"name": "r²SCAN by independent particles, moved to HSE06's gap, without excitons, local fields, phonons or spin–orbit coupling", "program": "dft", "known_error": "In our tests on 54 crystals with direct gaps over 1.2 eV, it missed the refractive index measured below the gap by 3% on average, while Abbe numbers were about a quarter too high, and absorption near the edge was often only half the measured."}, "notes": ["The onsets rest on HSE06's gap, which is too narrow in such halides, and leave out excitons, which lower a real edge and so take back part of that error. In our tests on five, that gap lay from 1.5 eV under the measured edge of absorption to 0.3 above it.", "The remaining notes are on the crystal's structure and ground state.", "The gap of a halide in r²SCAN is typically 25 to 35% too narrow, by our tests."], "values": {"refractive_index_at_long_wavelengths": 1.36, "electronic_permittivity": 1.84, "refractive_index_at_589_nm": 1.36, "abbe_number": 94, "onset_of_direct_absorption_at_1_per_μm_eV": 9.65, "onset_above_band_gap_eV": 0.02, "onset_of_direct_absorption_at_10_per_μm_eV": 9.69, "direct_absorption_at_589_nm_per_μm": 0, "efficiency_of_an_ideal_solar_cell_0.5_μm_thick_by_direct_absorption_percent": 0.0}, "structure": {"cell": {"a": 8.393}, "sites": [["Li", "16e", 0.3745, 0.3745, 0.3745], ["Sc", "4a", 0, 0, 0], ["F", "4c", 0.25, 0.25, 0.25], ["F", "24f", 0.2422, 0, 0]], "relaxed_in": "r²SCAN", "starting_structure": "a calculated one, made by putting other elements into a structure from the Materials Project or the Crystallography Open Database and relaxing it with the learned potential PET-OMat"}, "ground_state": {"method": "r²SCAN", "program": "dft", "energy_above_hull_meV_per_atom": 21, "magnetic_order": "none"}, "notes_on_the_results": {"notes": ["Every transition is moved up by 1.87 eV, which makes the least direct gap 9.65 eV, as in HSE06. That is also its band gap, to within 0.02 eV.", "The transition across r²SCAN's least direct gap, at Γ, is weak: its Kane energy 2|p|²/m is 0.17 eV, as a mean over polarisations. Several states lie at each end, and the Kane energy is summed over those at one end. The first transition at that point whose mean Kane energy is 1 eV or more lies 0.23 eV higher. But absorption is strong just above that gap, so the transition across the least direct gap doesn't describe the edge.", "Up to 17 eV, the mean ε₂, smoothed by 0.1 eV, has peaks of 1.6 at 10.4 eV, 2.5 at 12.4 eV and 1.2 at 15.9 eV."]}, "run_times": {"this_property": ["HSE06 single point (12 atoms, 4×4×4 k-mesh): 7 s on 16 vCPUs (AMD EPYC).", "r²SCAN single point with independent-particle optics (12 atoms, 5×5×5 k-mesh, 82 bands, k·p interpolation between the k-points): 23 s on 4 vCPUs (Intel Xeon).", "r²SCAN single point with independent-particle optics (12 atoms, 5×5×5 k-mesh, 1 k-point for the optics, 33 empty bands): 9 s on 4 vCPUs (Intel Xeon).", "Together these used 4.0 vCPU-minutes."]}}